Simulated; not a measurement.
{"property": "adsorption energy", "adsorbate": "Hf(OEt)4", "adsorbate_name": "tetraethoxohafnium", "adsorbate_formula": "C8H20HfO4", "surface": "dried amorphous SiO₂, with strained, exposed Si and 1.4 free OH per nm²", "series": ["Adsorption of compounds of Hf on dried amorphous SiO₂, with strained, exposed Si and 1.4 free OH per nm², changing the ligands", "Adsorption of Hf(OEt)4 on amorphous SiO₂, changing how the surface is ended"], "definition": "The energy of the slab with one adsorbate, less those of the relaxed clean slab and the free adsorbate, so that a negative one means binding. It has no zero-point, thermal or spin–orbit term.", "method": "Plane-wave PAW DFT, with a dipole correction and Gaussian smearing of 0.01 eV, extrapolated to none. r²SCAN+rVV10 relaxed the slabs at a cutoff of 570 eV with the Γ point. rev-vdW-DF2, RPBE-D3, HSE06-D3 and ωB97M-V are self-consistent single points on those structures, at 510 eV (570 for ωB97M-V). D3 is the dftd3 library's, with zero damping for RPBE and Becke–Johnson damping for HSE06. The free adsorbate is in a box, at Γ, relaxed from a conformer that the learned potential OrbMol chose. The DFT code's cutoffs are the middle of a smooth edge, and its single points have its search for lower electronic states. The slab's runs have no spin, and that with the adsorbate was tested for a magnetic state.", "slab": "The slab was cut from a glass that the learned potential PET-MAD-S 1.6 quenched from the melt, and that r²SCAN+rVV10 relaxed to zero stress. Its lower part is held, and the cut bonds there are capped with H or OH. That potential chose which silanols to condense, and annealed the top, and r²SCAN+rVV10 then chose among several forms. The cell holds 2 copies of that patch, and the counts and areas in its description are for one. Its cell has 116 O, 58 Si and 16 H, and one adsorbate on one side, which is 0.34 per nm².", "search": "The learned potential PET-MAD with D3 and another learned potential proposed poses from 240 starts and 48 further moves. DFT took a few steps in 13 trials, and went on to relax 5. The search was for the whole molecule, and didn't look for its reactions, whose products may lie much lower. Starts were put in contact, so a barrier may lie between the gas and a structure here.", "known_errors": "Against 14 measured energies of small molecules on hydroxylated silica, r²SCAN+rVV10 failed our check. It missed them by 0.51 eV on average (95% of their mean), mostly binding too strongly, and changes between like cases by 0.30 eV (326%). The other methods' errors in the energies were 83% in rev-vdW-DF2, 78% in RPBE-D3, 101% in HSE06-D3 and 93% in ωB97M-V. All but one of those cases set a powder against the best site of a small patch of glass, which has deep hollows and strained Si. They leave out additions across a Si–O bond, by a rule made after the first results. On quartz, the one crystal, r²SCAN+rVV10's error was 5%. None of those adsorbates had Hf. In 76 adsorptions of molecules on silicon and, less often, its oxide and nitride, mostly weak ones, the mean differences from our values corrected to CCSD(T) were 8% (0.05 eV) for r²SCAN+rVV10, 10% for rev-vdW-DF2, 12% for ωB97M-V, 15% for RPBE-D3 and 17% for HSE06-D3. In 70 random cases, two searches that were at least as thorough as this one differed by over 0.05 eV in five (by up to 1.2 eV, or about 50%), and in a sixth only one of them found a minimum with the molecule whole. So a lower structure is missed in a few per cent or more. In 25 cases, 1.3 to 2 times the area moved the energy by 0.02 eV on average (1%), and 0.19 at most. In 27 cases on nine crystalline faces, a slab half as thick again moved it by 0.01 eV on average (1%) and 0.08 at most, but on rutile TiO₂(110) the thickness moved it by up to 0.3 eV (12%). ", "notes": ["This is one patch of 1.5 nm² of one glass, whose sites differ from each other and from other patches'. It has strained small rings, and hollows about 5 Å deep. Its two silanols are a vicinal pair, with no hydrogen bond. One top Si is strongly flattened, and may be unusually reactive.", "The energies count from a single molecule, but its vapour can be largely dimers or larger clusters, from which it would bind less strongly.", "The energies here count from a higher, metastable form."], "lower_product_from_another_start": {"about": "So in r²SCAN+rVV10 the whole adsorbate is at best metastable. The barrier to this wasn't calculated and may be high, and other products may lie lower.", "binding": "It is split into C6H15HfO3 (bonded to the surface's O and Si) and C2H5O (bonded to the surface's Si). Within the adsorbate 1 Hf–O bond opened. Within the slab 2 Si–O bonds opened.", "energy_from_the_same_zero_eV": {"r²SCAN+rVV10": -5.61, "rev-vdW-DF2": -4.97, "RPBE-D3": -4.79, "HSE06-D3": -5.55, "ωB97M-V": -5.63}}, "in_r²SCAN+rVV10": {"geometry": {"about": "A bond here is a distance within 0.4 Å of the sum of two covalent radii, or 0.3 Å with H.", "binding": "Its Hf is bonded to 1 O of the surface; 2 of its O are each bonded to 1 Si of the surface.", "bonds_to_the_surface": {"adsorbate Hf (which had bonds to 4 O) to surface O (which had bonds to 2 Si)": {"ang": [2.08], "bond_index_ICOBI": [0.53]}, "adsorbate O (which had bonds to 1 C and 1 Hf) to surface Si (which had bonds to 4 O)": {"ang": [1.75, 1.83], "bond_index_ICOBI": [0.56, 0.47]}}, "height_of_its_lowest_O_over_the_outermost_O_ang": 0.37, "its_most_changed_bonds_free_and_adsorbed_ang": {"Hf–O": [[1.918, 2.14], [1.922, 2.095], [1.915, 1.898], [1.922, 1.908]], "C–O": [[1.397, 1.456], [1.398, 1.44], [1.397, 1.417], [1.398, 1.415]]}, "largest_move_in_the_slab_but_for_H_ang": {"O": 0.38}, "shortest_distance_to_its_periodic_images_ang": 7.85}, "parts_of_the_energy_eV": {"straining_the_slab": 2.37, "straining_the_adsorbate": 1.23, "joining_the_two_in_those_shapes": -6.99}, "rVV10's_term_within_the_whole_eV": -0.67, "bader_charges_e": {"net_on_the_adsorbate's_atoms": -0.04, "at_its_closest_bonds_before_and_after": {"adsorbate Hf (which had bonds to 4 O)": [2.65, 2.66], "surface O (which had bonds to 2 Si)": [-1.66, -1.58], "adsorbate O (which had bonds to 1 C and 1 Hf)": [-1.28, -1.38], "surface Si (which had bonds to 4 O)": [3.31, 3.34]}}, "dipole_of_the_free_adsorbate_debye": 0.96, "shift_of_the_vacuum_level_on_adsorption_eV": -0.77, "other_relaxed_structures": [{"binding": "Its Hf is bonded to 1 O of the surface; 2 of its O are each bonded to 1 Si of the surface.", "closest_bonds": ["adsorbate Hf (which had bonds to 4 O) to surface O (which had bonds to 2 Si), 2.08 Å", "adsorbate O (which had bonds to 1 C and 1 Hf) to surface Si (which had bonds to 4 O), 1.75 Å"], "energy_from_the_same_zero_eV": -3.32}], "structure": {"about": "In Å, from the slab's nearest atom, with z along the outward normal.", "cell_ang": [[16.904, 0.0, 0.0], [-0.008, 17.164, 0.0], [0.0, 0.0, 34.0]], "adsorbate": ["Hf 0.24 1.40 2.75", "C -0.13 4.41 4.43", "C -0.12 4.66 2.94", "O -0.04 3.41 2.23", "H -0.20 5.36 4.97", "H -0.98 3.79 4.72", "H 0.79 3.91 4.75", "H -1.04 5.16 2.62", "H 0.74 5.26 2.64", "C 3.82 0.13 4.06", "C 3.09 1.43 4.30", "O 1.73 1.31 3.92", "H 3.81 -0.12 3.00", "H 3.37 -0.69 4.63", "H 4.86 0.22 4.38", "H 3.55 2.23 3.73", "H 3.12 1.70 5.36", "C -3.23 -0.40 3.12", "C -2.78 0.90 3.74", "O -1.36 1.03 3.71", "H -2.90 -0.47 2.08", "H -2.82 -1.25 3.67", "H -4.32 -0.48 3.15", "H -3.10 0.97 4.78", "H -3.22 1.75 3.19", "C 1.48 -2.54 2.10", "C 0.19 -1.77 2.24", "O 0.32 -0.44 1.66", "H 1.76 -2.65 1.06", "H 2.29 -2.03 2.62", "H 1.36 -3.53 2.54", "H -0.64 -2.27 1.74", "H -0.07 -1.61 3.29"], "nearest_atoms_of_the_slab": ["Si 0.00 0.00 0.00", "Si 0.20 3.27 0.42", "O 0.50 1.65 0.70", "O -0.25 -1.61 -0.51", "O 1.76 3.90 0.71", "O -1.55 3.17 0.33", "O -1.63 0.56 0.06", "H -4.93 -1.82 0.83", "O 5.25 1.65 1.45", "H 5.96 1.06 1.74", "O -4.04 2.18 0.47", "O 1.36 0.17 -0.96", "O 3.00 6.14 1.02", "Si 0.28 -2.73 -1.57", "O 1.85 -2.55 -1.96", "O 1.73 -5.72 0.46", "O 0.16 -4.26 -1.02", "O -5.47 -2.54 1.16", "O -1.18 -5.21 0.92", "O 3.46 -4.49 -1.15", "Si -2.50 1.97 -0.17", "Si 3.07 4.70 0.25", "O 0.24 3.75 -1.17", "Si 0.15 -5.54 -0.03", "O 4.50 3.98 0.68", "Si 3.25 -3.31 -2.26", "H 3.54 6.85 0.67", "Si 3.16 -5.89 -0.39"]}}, "orbital_levels_from_the_vacuum_eV": {"about": "A thin slab's edges differ from a thick crystal's, and may be those of either face. An empty level within 1.2 eV of the vacuum is left out.", "r²SCAN+rVV10": {"clean_slab_over_the_whole_zone": {"highest_filled": -8.0, "lowest_empty": -2.19}, "free_adsorbate": {"highest_filled": -6.16}, "with_the_adsorbate_on_the_mesh": {"highest_filled": -6.72, "lowest_empty": -1.5, "shares_of_those_on_the_adsorbate": [0.24, 0.03]}}, "HSE06": {"clean_slab_over_the_whole_zone": {"highest_filled": -8.93, "lowest_empty": -2.01}, "free_adsorbate": {"highest_filled": -6.97}, "with_the_adsorbate_on_the_mesh": {"highest_filled": -7.6, "lowest_empty": -1.33, "shares_of_those_on_the_adsorbate": [0.33, 0.05]}}}, "runs_below": "They are those on the slab with its adsorbate, and any that ran out of memory. The references' had like inputs, and are left out with their warnings. The first steps were stopped after six on purpose, which the DFT code can call a failure.", "run_times": ["relaxations with a learned potential, and not DFT (223 atoms): 85 s on one shared H100.", "search for poses with the learned potential PET-MAD-S 1.6.0 and D3 (223 atoms): 4,677 s on 16 vCPUs (AMD EPYC).", "run in the DFT code that needed more memory, 14 runs: 29 to 142 s each on 8 vCPUs (AMD EPYC, Intel Xeon).", "r²SCAN+rVV10 first steps from several poses in the DFT code, 4 runs (223 atoms): 329 to 1,411 s each on 16 vCPUs (AMD EPYC, Intel Xeon).", "r²SCAN+rVV10 relaxation, 5 runs (223 atoms): 361 to 741 s each on 16 vCPUs (AMD EPYC, Intel Xeon).", "run in the DFT code that needed more memory, 6 runs: 292 to 1,465 s each on 16 vCPUs (AMD EPYC, Intel Xeon).", "r²SCAN+rVV10 single point, 3 runs (223 atoms): 151 to 301 s each on 32 vCPUs (AMD EPYC, Intel Xeon).", "rev-vdW-DF2 and RPBE single points, 2 runs (223 atoms): 54 to 126 s each on 16 vCPUs (AMD EPYC).", "HSE06 single point, 2 runs (223 atoms): 561 to 587 s each on 16 vCPUs (AMD EPYC).", "ωB97M-V single point, 2 runs (223 atoms): 2,370 to 3,742 s each on 32 vCPUs (Intel Xeon)."]}